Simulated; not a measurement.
{"formula": "Hf3Ni12Ga", "space_group": "P4/mmm", "property": "Bader charges", "method": {"name": "r²SCAN, with Bader's analysis of the density", "program": "our DFT code", "known_error": "In our tests on over 100 crystals, our DFT code's and VASP's mean charges of an element differed by 0.01 e in the median, and by about 0.3 e at most, in perchlorates, where our DFT code's match a calculation with all the electrons."}, "notes": ["Sites are numbered by element in the order of the structure's list, and are given only where an element's atoms differ by 0.05 e or more.", "A Bader charge is not an oxidation state: in a salt it's usually smaller, and in an alloy it also counts how the atoms share the space.", "Our own script averages the atoms' charges, and gives any maximum of the density on a bond between two like atoms of a non-metal or metalloid to those atoms.", "Electrons between the atoms, as in an electride, count as an atom's unless the density has a maximum there.", "The values leave out spin–orbit coupling."], "caution": "The crystal's structure or ground state is in some doubt; see the notes after the results.", "values": {"mean_charges_e": {"Hf": 1.59, "Ni": -0.44, "Ga": 0.44}, "charges_of_unlike_sites_e": {"Ni1": -0.54, "Ni2": -0.13, "Ni3": -0.52, "Ni4": -0.52, "Ni5": -0.36}, "mean_basin_volumes_Å3": {"Hf": 11.9, "Ni": 12.4, "Ga": 11.2}}, "structure": {"cell": {"a": 3.672, "c": 14.477}, "sites": [["Hf", "1a", 0, 0, 0], ["Hf", "2g", 0, 0, 0.2577], ["Ni", "1c", 0.5, 0.5, 0], ["Ni", "1d", 0.5, 0.5, 0.5], ["Ni", "2h", 0.5, 0.5, 0.2556], ["Ni", "4i", 0, 0.5, 0.1279], ["Ni", "4i", 0, 0.5, 0.3843], ["Ga", "1b", 0, 0, 0.5]], "relaxed_in": "r²SCAN", "starting_structure": "a calculated one from the Alexandria database"}, "ground_state": {"method": "r²SCAN", "program": "our DFT code", "energy_above_hull_meV_per_atom": 12, "magnetic_order": "ferromagnetic", "kind_of_order_is_decided_in_this_method": false}, "notes_on_the_results": {"notes": ["The remaining notes are on the crystal's structure and ground state.", "The magnetic order is undecided, since the lowest states are too close to rank with confidence. DFT often gives a metal weak moments that the real one lacks, so this one's may not be real."]}, "run_times": {"this_property": ["Our DFT code, r²SCAN single point with Bader charges (16 atoms, 1,296 k-points, spin-polarised): 3.5 min on 16 vCPUs (Intel Xeon)."]}}